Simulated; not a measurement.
{"formula": "PdAu3Ga2", "space_group": "C2/m", "property": "Mössbauer parameters", "of": {"nucleus": "197Au"}, "method": {"name": "r²SCAN", "program": "dft", "known_error": "Those of linear gold(I) were 11 to 38% too small, and those of square-planar gold(III) up to 1.9 mm/s off, most of all where the measured one is near zero."}, "notes": ["Spin–orbit coupling is left out, which can move the gradients at and beside Au. In our tests it moved some heavy elements' by next to nothing, and Bi's in Bi₂Se₃ by over half.", "Where the asymmetry is near 1, the signs and Vzz's axis say little."], "caution": "Some of these results are doubtful; see the notes after them.", "structure": {"cell": {"a": 13.307, "b": 3.758, "c": 9.36, "beta": 121.23}, "sites": [["Pd", "4i", 0.1316, 0, 0.067], ["Au", "4i", 0.0253, 0, 0.3421], ["Au", "4i", 0.2934, 0, 0.6351], ["Au", "4i", 0.3728, 0, 0.3787], ["Ga", "4i", 0.2131, 0, 0.8643], ["Ga", "4i", 0.4906, 0, 0.1319]], "relaxed_in": "r²SCAN", "starting_structure": "a calculated one from the Alexandria database"}, "values": {"sites": {"Au1": {"isomer_shift_mm_per_s": null, "quadrupole_splitting_mm_per_s": -0.5, "Vzz_1e21_V_per_m2": -4.08, "asymmetry": 0.97, "Vzz_axis": "at 87° to its shortest bond (to Ga)"}, "Au2": {"isomer_shift_mm_per_s": null, "quadrupole_splitting_mm_per_s": 0.29, "Vzz_1e21_V_per_m2": 2.59, "asymmetry": 0.59, "Vzz_axis": "at 55° to its shortest bond (to Ga)"}, "Au3": {"isomer_shift_mm_per_s": null, "quadrupole_splitting_mm_per_s": -0.81, "Vzz_1e21_V_per_m2": -7.66, "asymmetry": 0.08, "Vzz_axis": "at 72° to its shortest bond (to Ga)"}}}, "ground_state": {"method": "r²SCAN", "program": "dft", "energy_above_hull_meV_per_atom": 72, "magnetic_order": "none"}, "notes_on_the_results": {"notes": ["The parameters are for atoms at rest. Velocities are for the γ ray of 77.3 keV. The splitting has the sign of eQVzz, for the ground level's tabulated quadrupole moment Q of +547 mb (Stone, IAEA, INDC(NDS)-0833, 2021). A site's number counts its element's sites in the structure's order.", "At Au1 the isomer shift comes out as +0.83 mm/s.", "At Au1, a coarser mesh of k-points changes the quadrupole splitting by 0.03 mm/s.", "At Au2 the isomer shift comes out as +0.11 mm/s.", "At Au2, a coarser mesh of k-points changes the quadrupole splitting by 0.04 mm/s.", "At Au3 the isomer shift comes out as +0.37 mm/s.", "By Löwdin's projections in the DFT code, Au1's d orbitals hold 9.67 electrons, and dxy + dx²−y² − (dxz + dyz)/2 − dz² is −0.03, with z along the axis of Vzz; Au2's d orbitals hold 9.72 electrons, and dxy + dx²−y² − (dxz + dyz)/2 − dz² is +0.01, with z along the axis of Vzz; Au3's d orbitals hold 9.71 electrons, and dxy + dx²−y² − (dxz + dyz)/2 − dz² is −0.03, with z along the axis of Vzz. These counts move charge from anions to cations, so they compare only between sites with like neighbours, and to about 0.03 electron. A positive imbalance makes Vzz more positive, but uneven p orbitals, which aren't counted, often outweigh it.", "The isomer shift is against a source in Pt, from the density at the nucleus by a straight line that is fitted to the measured shifts of 12 sites. It misses those by nearly a fifth of their range, so the shift isn't given as a value."]}, "run_times": {"this_property": ["r²SCAN single point with electric field gradients (12 atoms, 960 k-points): 24 s on 16 vCPUs (Intel Xeon).", "r²SCAN single point with electric field gradients on a coarser k-mesh as a check (12 atoms, 432 k-points): 1.9 min on 4 vCPUs (Intel Xeon).", "r²SCAN single point (12 atoms, 432 k-points): 20 s on 16 vCPUs (AMD EPYC).", "Together these used 19 vCPU-minutes."]}}